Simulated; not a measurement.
{"formula": "GeO2", "space_group": "P3_121", "property": "a dopant's or impurity's charge states, levels and formation energy", "of": {"defect": "Cr on Ge's site"}, "series": ["Guests on Ge's site in GeO2 (P3_121)", "Cr on Ge's site in different crystals"], "results": {"r²SCAN": {"method": {"name": "r²SCAN supercell at one k-point, searched from several starting structures in PBEsol, corrected for its size, and set against HSE06's band edges, with the energies of the states that are stable or nearly so from a larger supercell of 162 atoms", "program": "VASP 6.6.1 for the supercells and the alignment of the band edges, and our DFT code for the host's permittivities, gap in HSE06 and competing phases, with our own scripts for the search, the relaxations and the size correction", "known_error": "Any that it didn't find in the gap (8) count as at its edge. That missed our pass mark, since it often mistook the change from one guest to another. As it's run here, 30 levels of 3d metals were 0.19 eV from measured ones on average, or 22% of their mean depth, and mostly too high. Any that it didn't find in the gap (1) count as at its edge. The tests of the method as it's run here weren't blind: the calculation, and our rules for which values count, were refined after results on those cases had been seen, though nothing was fitted to them. With earlier builds and no larger supercell, a blind test passed our mark on 28 levels of Ti to Cu, nearly all in tetrahedral semiconductors, whose depths were 0.18 eV from measured ones on average (21% of the mean depth), though both in gaps of over 3.5 eV were 0.8 eV too high. Formation energies were checked only for 8 interstitial 3d metals in Si, and were 0.43 eV (16%) from measured ones on average, and mostly too low.", "formation_energies": "They are VASP's, all raised by 0.12 eV, which is our DFT code's difference from it on single points at a charge of 0, each with its own elements. That is because VASP's PAW files here are lighter."}, "values": {"host_band_gap_in_HSE06_eV": 5.49, "stable_charges": [2, 1, 0, -1], "transition_levels": [{"charges": "+2/+1", "above_valence_band_eV": 1.4, "below_conduction_band_eV": 4.09}, {"charges": "+1/0", "above_valence_band_eV": 2.59, "below_conduction_band_eV": 2.9}, {"charges": "0/-1", "above_valence_band_eV": 4.96, "below_conduction_band_eV": 0.52}], "formation_energy_with_fermi_level_at_valence_band_top_eV": {"+2": -2.86, "+1": -1.47, "0": 1.12, "-1": 6.08}, "formation_energy_with_fermi_level_in_mid_gap_eV": 1.12, "growth_for_these_energies": {"favours_the_defect": "most", "chemical_potentials_from_elements_at_0_K_eV": {"Cr": -4.49, "Ge": -3.08}, "in_equilibrium_with": ["O₂ gas at 1000 K and 1 bar", "solid Cr₂O₃ from the Materials Project"]}, "unpaired_electrons": {"+2": 0, "+1": 1, "0": 2, "-1": 3}}, "bader_charges": {"method": "Bader's partition of r²SCAN's density in our DFT code, on VASP's structures and spins, in units of e. They are usually much smaller than formal charges.", "by_the_cell's_charge": {"+2": {"guest": 2.28, "atom_that_it_replaces": 2.53, "nearest_neighbours": [{"element": "O", "count": 4, "mean_charge": -0.91, "in_the_perfect_crystal": -1.27}]}, "+1": {"guest": 2.18, "atom_that_it_replaces": 2.53, "nearest_neighbours": [{"element": "O", "count": 4, "mean_charge": -1.02, "in_the_perfect_crystal": -1.27}]}, "0": {"guest": 2.07, "atom_that_it_replaces": 2.53, "nearest_neighbours": [{"element": "O", "count": 4, "mean_charge": -1.14, "in_the_perfect_crystal": -1.27}]}, "−1": {"guest": 1.87, "atom_that_it_replaces": 2.53, "nearest_neighbours": [{"element": "O", "count": 4, "mean_charge": -1.23, "in_the_perfect_crystal": -1.27}]}}}, "second_code": {"method": "Our DFT code repeated the stable states in r²SCAN as single points on VASP's structures and spins, with its own PAW files and its own energies of the elements. It then searched each for a lower electronic state, with the spin free and the atoms held. The structures, the band edges, any change in a larger supercell and any hydrogen-like estimate are taken from the first calculation, so those aren't checked.", "levels_above_valence_band": {"(+2/+1)": {"VASP_eV": 1.4, "dft_eV": 1.41, "difference_as_percent_of_the_gap": 0.3}, "(+1/0)": {"VASP_eV": 2.59, "dft_eV": 2.52, "difference_as_percent_of_the_gap": -1.2}, "(0/−1)": {"VASP_eV": 4.96, "dft_eV": 4.9, "difference_as_percent_of_the_gap": -1.2}}, "formation_energy_from_the_elements_in_mid_gap": {"VASP_eV": -0.41, "dft_eV": -0.29, "difference_as_percent": 29.8}, "search_by_charge": {"+2": "It found no state more than 0.05 eV lower.", "+1": "It found no state more than 0.05 eV lower.", "0": "It found no state more than 0.05 eV lower.", "−1": "It found no state more than 0.05 eV lower."}}, "g0w0": {"method": "Our DFT code ran G₀W₀ from r²SCAN, without spin–orbit coupling, on the host's own cell, with a k-mesh of 3×3×3, and on the defect's closed shells, with the supercell's 72 sites and one k-point. A closed shell's quasiparticle gives the level with the atoms held, and our own code corrects that for the cell's size, taking its charge as a point. VASP's energy of the relaxation that follows is added where an electron leaves, and subtracted where one arrives. A level that takes several electrons at once is the mean of its steps. These levels weren't converged in the cell's size or checked against measurements, and a d or f level can depend strongly on the functional from which G₀W₀ starts.", "host's_gap_eV": 6.73, "levels": {"(+2/+1)": {"r²SCAN's_level_as_percent_of_HSE06's_gap": 25, "G₀W₀'s_level_above_its_valence_band_eV": 1.69, "as_percent_of_its_gap": 25, "steps": [{"from_charge": 2, "to_charge": 1, "G₀W₀'s_level_with_the_atoms_held_eV": 2.7, "r²SCAN's_relaxation_energy_eV": 0.97, "change_in_a_larger_supercell_eV": -0.03}]}}}}, "HSE06": {"method": {"name": "HSE06 supercell at one k-point, with the atoms relaxed from where r²SCAN left them after a search in PBEsol, and corrected for its size, with r²SCAN's changes of energy in a larger supercell of 162 atoms", "program": "Our DFT code, after the semilocal runs in VASP 6.6.1, with our own scripts for the search, the relaxations and the size correction", "known_error": "Any that it didn't find in the gap (7) count as at its edge. That missed our pass mark, since it often mistook the change from one guest to another. As it's run here, 30 levels of 3d metals were 0.18 eV from measured ones on average, or 21% of their mean depth. Any that it didn't find in the gap (5) count as at its edge. The tests of the method as it's run here weren't blind: the calculation, and our rules for which values count, were refined after results on those cases had been seen, though nothing was fitted to them."}, "values": {"host_band_gap_eV": 5.59, "stable_charges": [2, 1, 0, -1], "transition_levels": [{"charges": "+2/+1", "above_valence_band_eV": 0.85, "below_conduction_band_eV": 4.73}, {"charges": "+1/0", "above_valence_band_eV": 2.05, "below_conduction_band_eV": 3.53}, {"charges": "0/-1", "above_valence_band_eV": 4.65, "below_conduction_band_eV": 0.93}], "capture_of_a_carrier": {"charge_before": 1, "captures": "electron", "zero_phonon_line_eV": 3.53, "relaxation_energy_eV": 1.07, "mean_phonon_energy_meV": 108, "huang_rhys_factor": 9.9, "classical_barrier_to_nonradiative_capture_eV": 1.42, "emission_peak_if_radiative_eV": 2.46, "emission_width_at_300_K_eV": 0.81}}}, "DD-RSH-CAM": {"method": {"name": "DD-RSH-CAM supercell at one k-point, with the atoms relaxed from where r²SCAN left them after a search in PBEsol, and corrected for its size, with r²SCAN's changes of energy in a larger supercell of 162 atoms", "program": "Our DFT code, after the semilocal runs in VASP 6.6.1, with our own scripts for the search, the relaxations and the size correction", "known_error": "As it's run here, against 42 measured levels of 3d metals on a site (19 in Si or Ge), this method was 0.23 eV off on average, or 19% of the gap (89% at worst), where guessing mid-gap is 24% off. Any that it didn't find in the gap (7) count as at its edge. That missed our pass mark, since it often mistook the change from one guest to another. It gave no value for 3 more. As it's run here, 27 levels of 3d metals were 0.44 eV from measured ones on average, or 51% of their mean depth. We count that as a miss. Any that it didn't find in the gap (7) count as at its edge. It gave no value for 3 more, which may be the harder ones. The tests of the method as it's run here weren't blind: the calculation, and our rules for which values count, were refined after results on those cases had been seen, though nothing was fitted to them."}, "values": {"host_band_gap_eV": 8.38, "stable_charges": [2, 1, 0, -1], "transition_levels": [{"charges": "+2/+1", "above_valence_band_eV": 1.14, "below_conduction_band_eV": 7.24}, {"charges": "+1/0", "above_valence_band_eV": 2.33, "below_conduction_band_eV": 6.04}, {"charges": "0/-1", "above_valence_band_eV": 5.57, "below_conduction_band_eV": 2.81}], "capture_of_a_carrier": {"charge_before": -1, "captures": "hole", "zero_phonon_line_eV": 5.57, "relaxation_energy_eV": 1.61, "mean_phonon_energy_meV": 93, "huang_rhys_factor": null, "classical_barrier_to_nonradiative_capture_eV": 2.44, "emission_peak_if_radiative_eV": 3.96, "emission_width_at_300_K_eV": 0.94}}}}, "formation_energy_from_the_elements_in_mid_gap": {"about": "The guest comes from its element at 0 K, and any atom that it replaces returns to its own, so no compound limits their chemical potentials. The Fermi level is in the middle of HSE06's gap, and each method has its own lowest charge there. The elements have r²SCAN's structures and magnetic orders in each method, but for weak moments and moves worth under 0.05 eV, and any change that r²SCAN found in a larger supercell is added in each. Unless it's noted otherwise, the r²SCAN and rev-vdW-DF2 values are VASP's, shifted by our DFT code's difference from it on single points in r²SCAN. The HSE06 value comes from the same code and supercells as its levels, with no dispersion forces. The rev-vdW-DF2 value comes from single points in VASP on r²SCAN's structures and spins, at each charge within 0.5 eV of the lowest in r²SCAN. HSE06's and rev-vdW-DF2's formation energies haven't been checked against measurements. The charge in mid-gap is 0 in r²SCAN, 0 in HSE06, +1 in rev-vdW-DF2. HSE06's value rests on elemental Cr, and a hybrid is poorly suited to a magnetic metal.", "r²SCAN": {"program": "VASP, shifted towards our DFT code", "charge": 0, "energy_eV": -0.29}, "HSE06": {"program": "our DFT code", "charge": 0, "energy_eV": 0.0, "by_charge_with_fermi_level_at_valence_band_top_eV": {"+2": -2.9, "+1": -2.05, "0": 0.0, "−1": 4.65}}, "rev-vdW-DF2": {"program": "VASP, shifted towards our DFT code", "charge": 1, "energy_eV": -0.59}, "agreement": {"on_the_sign": "too near zero to tell", "spread_eV": 0.59, "spread_as_percent_of_the_mean_size": 201}}, "explaining_quantities": {"about": "These are for the first supercell, and the charges that came out stable, except those whose energy is only an estimate. Each functional relaxes from the last one's structure, and stops once it's predicted to gain under 8 meV more (16 in r²SCAN, after its first step), so distances may be a few hundredths of an Å off its own minimum, or still the last one's. One k-point can split bonds that should be equal, by as much as 6% for a soft centre in a narrow gap, and so a splitting of that size doesn't show a real distortion. A guest's move off its site may be false too. Orbitals are Kohn–Sham ones at the supercell's one k-point, which misses the band edges, and count from that functional's own valence-band top with no correction for the cell's charge, so they aren't transition levels. The nearest atoms needn't all be bonded.", "host_band_edges_on_r²SCAN's_structure_with_the_mean_potentials_aligned": {"r²SCAN": {"valence_band_top_eV": 0.0, "conduction_band_bottom_eV": 4.24}, "HSE06": {"valence_band_top_eV": -0.88, "conduction_band_bottom_eV": 4.61}}, "host_static_permittivity_in_r²SCAN_principal_values": [5.9, 5.9, 6.0], "r²SCAN": {"moments_and_shares": "within VASP's atomic spheres", "nearest_atoms_of_the_replaced_atom_Å": {"O": [1.76, 1.76, 1.77, 1.77]}, "by_charge": {"+2": {"nearest_atoms_Å": {"O": [1.65, 1.65, 1.65, 1.65]}, "guest_off_its_site_Å": 0.05, "largest_move_of_a_host_atom_Å": 0.24, "the_cell's_moment_μB": 0, "highest_filled_orbital": {"eV": 0.01, "percent_on_the_guest": 0}, "lowest_empty_orbital": {"eV": 1.5, "percent_on_the_guest": 67}}, "+1": {"no_atom_moved_in_this_functional": true, "nearest_atoms_Å": {"O": [1.69, 1.69, 1.7, 1.7]}, "guest_off_its_site_Å": 0.02, "largest_move_of_a_host_atom_Å": 0.12, "the_cell's_moment_μB": 1, "moment_on_the_guest_μB": 0.92, "highest_filled_orbital": {"eV": 1.33, "percent_on_the_guest": 63}, "lowest_empty_orbital": {"eV": 2.03, "percent_on_the_guest": 68}}, "0": {"nearest_atoms_Å": {"O": [1.76, 1.76, 1.76, 1.76]}, "guest_off_its_site_Å": 0.01, "largest_move_of_a_host_atom_Å": 0.03, "the_cell's_moment_μB": 2, "moment_on_the_guest_μB": 1.74, "highest_filled_orbital": {"eV": 2.1, "percent_on_the_guest": 65}, "lowest_empty_orbital": {"eV": 4.07, "percent_on_the_guest": 67}}, "-1": {"nearest_atoms_Å": {"O": [1.85, 1.86, 1.87, 1.88]}, "guest_off_its_site_Å": 0.17, "largest_move_of_a_host_atom_Å": 0.21, "the_cell's_moment_μB": 3, "moment_on_the_guest_μB": 2.55, "highest_filled_orbital": {"eV": 3.55, "percent_on_the_guest": 74}, "lowest_empty_orbital": {"eV": 4.67, "percent_on_the_guest": 1}}}}, "HSE06": {"moments_and_shares": "Hirshfeld's and Voronoi's, in our DFT code", "nearest_atoms_of_the_replaced_atom_Å": {"O": [1.74, 1.74, 1.74, 1.74]}, "by_charge": {"+2": {"nearest_atoms_Å": {"O": [1.63, 1.63]}, "guest_off_its_site_Å": 0.05, "largest_move_of_a_host_atom_Å": 0.23, "the_cell's_moment_μB": 0, "highest_filled_orbital": {"eV": -0.05, "percent_on_the_guest": 0}, "lowest_empty_orbital": {"eV": 2.83, "percent_on_the_guest": 60}}, "+1": {"nearest_atoms_Å": {"O": [1.68, 1.68, 1.68, 1.68]}, "guest_off_its_site_Å": 0.02, "largest_move_of_a_host_atom_Å": 0.11, "the_cell's_moment_μB": 1, "moment_on_the_guest_μB": 0.92, "highest_filled_orbital": {"eV": 0.67, "percent_on_the_guest": 43}, "lowest_empty_orbital": {"eV": 3.35, "percent_on_the_guest": 61}}, "0": {"nearest_atoms_Å": {"O": [1.75, 1.75, 1.75, 1.75]}, "guest_off_its_site_Å": 0.0, "largest_move_of_a_host_atom_Å": 0.03, "the_cell's_moment_μB": 2, "moment_on_the_guest_μB": 1.76, "highest_filled_orbital": {"eV": 1.53, "percent_on_the_guest": 45}, "lowest_empty_orbital": {"eV": 5.6, "percent_on_the_guest": 60}}, "-1": {"nearest_atoms_Å": {"O": [1.84, 1.85, 1.86, 1.86]}, "guest_off_its_site_Å": 0.16, "largest_move_of_a_host_atom_Å": 0.22, "the_cell's_moment_μB": 3, "moment_on_the_guest_μB": 2.69, "highest_filled_orbital": {"eV": 3.28, "percent_on_the_guest": 64}, "lowest_empty_orbital": {"eV": 6.25, "percent_on_the_guest": 1}}}}, "DD-RSH-CAM": {"moments_and_shares": "Hirshfeld's and Voronoi's, in our DFT code", "nearest_atoms_of_the_replaced_atom_Å": {"O": [1.71, 1.71, 1.72, 1.72]}, "by_charge": {"+2": {"guest_off_its_site_Å": 0.06, "largest_move_of_a_host_atom_Å": 0.23, "the_cell's_moment_μB": 0, "highest_filled_orbital": {"eV": -0.07, "percent_on_the_guest": 0}, "lowest_empty_orbital": {"eV": 5.35, "percent_on_the_guest": 61}}, "+1": {"nearest_atoms_Å": {"O": [1.65, 1.65, 1.66, 1.66]}, "guest_off_its_site_Å": 0.02, "largest_move_of_a_host_atom_Å": 0.11, "the_cell's_moment_μB": 1, "moment_on_the_guest_μB": 1.01, "highest_filled_orbital": {"eV": -0.06, "percent_on_the_guest": 0}, "lowest_empty_orbital": {"eV": 5.7, "percent_on_the_guest": 62}}, "0": {"nearest_atoms_Å": {"O": [1.73, 1.73, 1.73, 1.73]}, "guest_off_its_site_Å": 0.0, "largest_move_of_a_host_atom_Å": 0.03, "the_cell's_moment_μB": 2, "moment_on_the_guest_μB": 1.82, "highest_filled_orbital": {"eV": 0.65, "percent_on_the_guest": 22}, "lowest_empty_orbital": {"eV": 8.54, "percent_on_the_guest": 59}}, "-1": {"nearest_atoms_Å": {"O": [1.84, 1.84, 1.85, 1.85]}, "guest_off_its_site_Å": 0.17, "largest_move_of_a_host_atom_Å": 0.24, "the_cell's_moment_μB": 3, "moment_on_the_guest_μB": 2.74, "highest_filled_orbital": {"eV": 2.35, "percent_on_the_guest": 44}, "lowest_empty_orbital": {"eV": 9.09, "percent_on_the_guest": 1}}}}}, "structure": {"host": {"relaxed_in": "r²SCAN", "relaxed_by": "our DFT code", "cell": {"a": 4.988, "c": 5.674}, "sites": [["Ge", "3a", 0.4511, 0, "1/3"], ["O", "6c", 0.093, 0.6968, 0.4232]], "starting_structure": "a measured one from the Crystallography Open Database"}, "defect_in_r²SCAN": {"supercell_vectors_Å": [[-4.988, -8.639, 0.0], [-9.975, 0.0, 0.0], [0.0, 0.0, -11.349]], "the_16_nearest_atoms_from_the_guest_by_charge_Å": {"+2": [["O", -0.94, -1.22, 0.59], ["O", -0.94, 1.22, -0.59], ["O", 0.96, -0.53, -1.23], ["O", 0.96, 0.53, 1.23], ["Ge", 1.65, 2.12, 1.92], ["Ge", 1.65, -2.12, -1.92], ["Ge", -0.87, 2.47, -2.03], ["Ge", -0.88, -2.46, 2.03], ["O", -1.7, -1.67, -2.37], ["O", -1.7, 1.67, 2.38], ["O", 1.39, -3.09, -0.49], ["O", 1.39, 3.1, 0.49], ["O", 0.82, -2.57, 2.4], ["O", 0.82, 2.57, -2.39], ["O", -1.76, 1.65, -3.27], ["O", -1.76, -1.64, 3.28]], "+1": [["O", -0.97, -1.31, 0.47], ["O", -0.97, 1.31, -0.47], ["O", 0.97, -0.44, -1.32], ["O", 0.98, 0.44, 1.32], ["Ge", -0.87, 2.41, -1.94], ["Ge", -0.87, -2.41, 1.94], ["Ge", 1.66, -2.02, -1.89], ["Ge", 1.66, 2.02, 1.9], ["O", -1.68, -1.68, -2.38], ["O", -1.69, 1.68, 2.39], ["O", 1.43, -3.03, -0.48], ["O", 1.43, 3.04, 0.48], ["O", 0.82, -2.58, 2.38], ["O", 0.82, 2.59, -2.37], ["O", -1.72, 1.65, -3.26], ["O", -1.72, -1.64, 3.27]], "0": [["O", 1.0, 0.38, 1.4], ["O", 0.99, -0.38, -1.41], ["O", -1.05, -1.32, 0.51], ["O", -1.04, 1.33, -0.5], ["Ge", -0.86, -2.39, 1.9], ["Ge", 1.64, -1.94, -1.9], ["Ge", -0.86, 2.4, -1.89], ["Ge", 1.64, 1.94, 1.9], ["O", 1.45, -2.99, -0.49], ["O", 1.45, 3.0, 0.5], ["O", -1.67, -1.7, -2.38], ["O", -1.67, 1.7, 2.38], ["O", 0.82, -2.62, 2.38], ["O", 0.82, 2.63, -2.38], ["O", -1.67, 1.7, -3.3], ["O", -1.67, -1.7, 3.3]], "-1": [["O", -0.91, -1.52, 0.56], ["O", -0.94, 1.49, -0.6], ["O", 1.12, -0.26, -1.48], ["O", 1.14, 0.21, 1.48], ["Ge", 1.78, 1.77, 1.87], ["Ge", 1.77, -1.81, -1.88], ["Ge", -0.69, -2.53, 1.92], ["Ge", -0.71, 2.5, -1.96], ["O", -1.5, 1.71, 2.34], ["O", -1.52, -1.76, -2.37], ["O", 1.63, 2.87, 0.48], ["O", 1.62, -2.92, -0.5], ["O", 0.97, 2.74, -2.46], ["O", 0.99, -2.78, 2.44], ["O", -3.78, 0.39, 1.38], ["O", -3.79, -0.43, -1.4]]}}}, "notes": {"on all the methods": ["Charges from +2 to −2 were calculated, in a supercell of 72 atoms whose images lie 10.0 Å apart. There, at one mean-value k-point, away from Γ, VASP relaxed 43 defect structures with PBEsol, and then, with r²SCAN, the best at each charge that the defect held. A relaxation stops, often at its first step in the second functional, once it is predicted to gain under 4 meV more in the first or 8 meV in the second (16 after its first step), and that gain is counted. One that runs out of steps may have up to 50 meV left. The size correction (after Kumagai and Oba) uses a static permittivity of 5.9 to 6.0 by axis. Of the structures in PBEsol, 16 began from random distortions, at charges of +2, +1, 0 and −1. Where PBEsol left other forms near the best there, the lowest few were relaxed in r²SCAN too. That stage found no clearly lower state that is counted.", "Only the nearest neighbours are listed, so longer bonds may be left out.", "Every value leaves out spin–orbit coupling, which in r²SCAN hardly changes the host's gap.", "The host was relaxed with its symmetry kept. On a coarser k-mesh that both codes took, VASP's gap with the supercell's PAW files differs from our DFT code's in HSE06 by −0.032 eV (−0.6%), and in DD-RSH-CAM by −0.039 eV (−0.5%).", "DD-RSH-CAM's share of exact exchange comes from the electronic permittivity in r²SCAN, and wasn't made self-consistent. Fitted to the screening in the random-phase approximation on r²SCAN's bands, its inverse range is 1.37 Å⁻¹.", "The search can still miss a lower structure. In 91 settled defects of a random sample, twelve further random starting structures at each charge that they held lowered the least energy at some Fermi level by over 0.1 eV in 11, in r²SCAN's first supercell. The median of those falls was 0.4 eV (17% of the gap), and the largest 1.9 eV. Counting unstable charges too, 27 of 424 states fell by over 0.1 eV. This record's values include no such further random structures.", "To scale any error here, 0.1 eV is 1.8% of this crystal's gap in HSE06. The tests and other runs of ours that the methods' notes cite mostly used earlier builds of the programs."], "on r²SCAN": ["Aligned by the mean electrostatic potential, HSE06's valence-band top lies 0.88 eV below r²SCAN's, and its conduction-band bottom 0.37 eV above r²SCAN's, whose gap is 4.24 eV with the supercell's settings. Unless it is said below, a deep level stays put while those edges move, so its depth changes by that edge's shift.", "With r²SCAN, VASP also relaxed the states that are stable or nearly so in a larger supercell, of 162 atoms whose images lie 14.3 Å apart, and corrected them likewise. That changed their energies by +0.05 eV at +2, +0.02 eV at +1, 0.00 eV at 0 and 0.00 eV at −1. The results include those changes, while the structures and the relaxation that follows a capture are the first cell's. Any other charge takes the change of the nearest one that was repeated. Counting from the valence-band top, the first cell alone gave (+2/+1) at 1.43 eV; (+1/0) at 2.60 eV; (0/−1) at 4.96 eV.", "At a charge of +2, it has 4 O at 1.65 Å, where Ge had 4 O at 1.75 Å. At a charge of +1, with one unpaired electron and 92% of the atoms' spin on one Cr, it has 4 O at 1.70 Å, where Ge had 4 O at 1.75 Å. At a charge of 0, with two unpaired electrons and 94% of the atoms' spin on one Cr, it has 4 O at 1.76 Å, where Ge had 4 O at 1.75 Å. At a charge of −1, with three unpaired electrons and 95% of the atoms' spin on one Cr, it has 4 O at 1.85 to 1.88 Å, where Ge had 4 O at 1.75 Å.", "At a charge of +1 the defect can capture an electron from the conduction-band bottom, which frees 2.90 eV. Of that relaxation, 0.32 eV is the correction for the cell's size, mostly for the ions' polarisation beyond it. The motion and its forces are only those within the cell. That makes the band 0.76 eV wide at half its height in the cold, and 0.78 eV at 300 K. The two states' parabolas cross 0.84 eV up, which is the classical barrier to capture without light. Any error in HSE06's gap passes into these energies. Stiff modes rule the phonons' mean energy, so the Huang–Rhys factor is a lower bound. This isn't the light of a transition within Cr's own d or f shells, which wasn't calculated. In our tests of an earlier version of this method in GaN, emission peaks were 0.15 to 0.9 eV too low, or 4 to 26% of its gap.", "Where Cr has a partly filled d or f shell, its levels are less sure, since r²SCAN misplaces such a shell.", "O₂ is taken as no richer than at 1000 K and 1 bar, and all else is at 0 K. With the Fermi level less than 1.47 eV above the valence-band top its energy is below zero, so it would form until it had pushed the Fermi level back.", "HSE06 often makes so wide a gap too narrow, by a few tenths of an eV or, in the widest, by over 2 eV, so levels may lie further from one edge or both than is given, and one just inside the true gap may be missed. The edges' error also passes into the formation energies of charged states, and of those with a shallow or localised carrier.", "The chemical potentials rest on energies at 0 K in r²SCAN, by our DFT code, of the elements, the host and any competing phases, each relaxed within its symmetry and searched for lower magnetic states in small cells. Those phases were picked from lists of known and predicted crystals by earlier calculations and learned potentials' estimates, so one may have been missed. Unmeasured cells that seem to be only the host with a little of the guest weren't counted."], "on HSE06": ["Our DFT code then relaxed the perfect cell and four of the defect's structures in HSE06, on the same lattice. The perfect cell's atoms moved by up to 0.06 Å, which gained 0.86 eV, and the defect's structures were given the same moves beforehand. The valence-band top and the gap of 5.58 eV are HSE06's by our DFT code for the crystal's own cell, whose atoms were relaxed likewise, but on a k-mesh and with its symmetry kept. That widened the gap by 0.10 eV.", "At each structure's end our DFT code searched for a lower electronic state, with the net spin free. The atoms were held in that search, so it can miss a state that is lower only once they have moved. For the states that count it found none more than 0.03 eV lower.", "With r²SCAN, VASP also relaxed the states that are stable or nearly so in a larger supercell, of 162 atoms whose images lie 14.3 Å apart, and corrected them likewise. That changed their energies by +0.05 eV at +2, +0.02 eV at +1, 0.00 eV at 0 and 0.00 eV at −1. HSE06 wasn't run in that cell, and its energies at those charges are given the same changes. Any other charge takes the change of the nearest one that was repeated.", "As the Fermi level rises through the gap, the defect's charge goes from +2 to +1, then 0, then −1. (+2/+1) lies 0.85 eV above the valence-band top and 4.73 eV below the conduction-band bottom. (+1/0) lies 2.05 eV above the valence-band top and 3.53 eV below the conduction-band bottom. (0/−1) lies 4.65 eV above the valence-band top and 0.93 eV below the conduction-band bottom.", "Counting from the valence-band top, the study from r²SCAN's energies, in HSE06's gap of 5.49 eV on r²SCAN's structure, has (+2/+1) at 1.40 eV; (+1/0) at 2.59 eV; (0/−1) at 4.96 eV.", "At a charge of +2, it has 4 O at 1.63 Å, where Ge had 4 O at 1.72 Å. At a charge of +1, with one unpaired electron and 90% of the atoms' spin on one Cr, it has 4 O at 1.68 Å, where Ge had 4 O at 1.72 Å. At a charge of 0, with two unpaired electrons and 88% of the atoms' spin on one Cr, it has 4 O at 1.75 Å, where Ge had 4 O at 1.72 Å. At a charge of −1, with three unpaired electrons and 90% of the atoms' spin on one Cr, it has 4 O at 1.85 Å, where Ge had 4 O at 1.72 Å.", "The defect's own relaxation in HSE06 gained 0.03 eV at +2, 0.02 eV at +1, 0.01 eV at 0 and 0.03 eV at −1.", "At a charge of +1 the defect can capture an electron from the conduction-band bottom, which frees 3.53 eV. The atoms then move, by 1.9 amu^½ Å in mass-weighted distance, and give 1.07 eV to phonons, so the emission peaks at 2.46 eV. Of that relaxation, 0.33 eV is the correction for the cell's size, mostly for the ions' polarisation beyond it. The motion and its forces are only those within the cell. By the forces that set off that motion, the phonons' mean energy is 108 meV, and so the Huang–Rhys factor is 9.9. That makes the band 0.80 eV wide at half its height in the cold, and 0.81 eV at 300 K. The two states' parabolas cross 1.4 eV up, which is the classical barrier to capture without light. Any error in HSE06's gap passes into these energies. Stiff modes rule the phonons' mean energy, so the Huang–Rhys factor is a lower bound. This isn't the light of a transition within Cr's own d or f shells, which wasn't calculated. This hybrid's light, as it's calculated here, wasn't checked against measurement.", "Where Cr has a partly filled d or f shell, its levels are less sure, since its starting structures and spins come from semilocal functionals, and a hybrid too can misplace such a shell.", "HSE06 often makes so wide a gap too narrow, by a few tenths of an eV or, in the widest, by over 2 eV, so levels may lie further from one edge or both than is given, and one just inside the true gap may be missed."], "on DD-RSH-CAM": ["Our DFT code then relaxed the perfect cell and four of the defect's structures in DD-RSH-CAM, on the same lattice. The perfect cell's atoms moved by up to 0.12 Å, which gained 3.44 eV, and the defect's structures were given the same moves beforehand. The valence-band top and the gap of 8.38 eV are DD-RSH-CAM's by our DFT code for the crystal's own cell, whose atoms were relaxed likewise, but on a k-mesh and with its symmetry kept. That widened the gap by 0.43 eV. DD-RSH-CAM's share of exact exchange falls from 100% at short range to 34% at long range, which is the inverse of the crystal's electronic permittivity, and is half way between at 0.3 Å.", "At each structure's end our DFT code searched for a lower electronic state, with the net spin free. The atoms were held in that search, so it can miss a state that is lower only once they have moved. For the states that count it found none more than 0.03 eV lower.", "With r²SCAN, VASP also relaxed the states that are stable or nearly so in a larger supercell, of 162 atoms whose images lie 14.3 Å apart, and corrected them likewise. That changed their energies by +0.05 eV at +2, +0.02 eV at +1, 0.00 eV at 0 and 0.00 eV at −1. DD-RSH-CAM wasn't run in that cell, and its energies at those charges are given the same changes. Any other charge takes the change of the nearest one that was repeated.", "As the Fermi level rises through the gap, the defect's charge goes from +2 to +1, then 0, then −1. (+2/+1) lies 1.14 eV above the valence-band top and 7.24 eV below the conduction-band bottom. (+1/0) lies 2.33 eV above the valence-band top and 6.04 eV below the conduction-band bottom. (0/−1) lies 5.57 eV above the valence-band top and 2.81 eV below the conduction-band bottom.", "Counting from the valence-band top, the study from r²SCAN's energies, in HSE06's gap of 5.5 eV, has (+2/+1) at 1.40 eV; (+1/0) at 2.59 eV; (0/−1) at 4.96 eV. That puts (+2/+1) 4.09 eV, (+1/0) 2.90 eV and (0/−1) 0.52 eV below HSE06's conduction-band bottom.", "At a charge of +1, with one unpaired electron and 94% of the atoms' spin on one Cr, it has 4 O at 1.66 Å, where Ge had 4 O at 1.70 Å. At a charge of 0, with two unpaired electrons and 91% of the atoms' spin on one Cr, it has 4 O at 1.73 Å, where Ge had 4 O at 1.70 Å. At a charge of −1, with three unpaired electrons and 91% of the atoms' spin on one Cr, it has 4 O at 1.85 Å, where Ge had 4 O at 1.70 Å.", "The defect's own relaxation in DD-RSH-CAM gained 0.09 eV at +2, 0.03 eV at +1, 0.02 eV at 0 and 0.08 eV at −1.", "At a charge of −1 the defect can capture a hole from the valence-band top, which frees 5.57 eV. The atoms then move, by 4.1 amu^½ Å in mass-weighted distance, and give 1.61 eV to phonons, so the emission peaks at 3.96 eV. Of that relaxation, 0.35 eV is the correction for the cell's size, mostly for the ions' polarisation beyond it. The motion and its forces are only those within the cell. By the forces that set off that motion, the phonons' mean energy is 93 meV. That makes the band 0.91 eV wide at half its height in the cold, and 0.94 eV at 300 K. The two states' parabolas cross 2.4 eV up, which is the classical barrier to capture without light. Any error in DD-RSH-CAM's gap passes into these energies. Stiff modes rule the phonons' mean energy, and far softer ones the atoms' motion, so that Huang–Rhys factor can't be trusted. This isn't the light of a transition within Cr's own d or f shells, which wasn't calculated. This hybrid's light, as it's calculated here, wasn't checked against measurement.", "Where Cr has a partly filled d or f shell, its levels are less sure, since its starting structures and spins come from semilocal functionals, and a hybrid too can misplace such a shell.", "In our tests on oxides of Zn, Cd or main-group metals, DD-RSH-CAM's gap was usually wider than the measured one, in nine of them by 0.7 eV on average. So this gap may be too wide, and levels may lie nearer one edge or both than is given."]}, "run_times": ["HSE06 single point, with a search for lower states, in our DFT code, 2 runs (72 atoms): 205 to 360 s each on 8 vCPUs (AMD EPYC).", "HSE06 relaxation, with a search for lower states, in our DFT code, 5 runs (72 atoms): 194 to 992 s each on 8 vCPUs (AMD EPYC, Intel Xeon).", "HSE06 band edges of the host in our DFT code (9 atoms): 13 s on 16 vCPUs (AMD EPYC).", "HSE06 relaxation of the host's own cell in our DFT code (9 atoms): 27 s on 8 vCPUs (AMD EPYC).", "HSE06 band edges of the host in our DFT code (9 atoms): 71 s on 8 vCPUs (Intel Xeon).", "DD-RSH-CAM single point, with a search for lower states, in our DFT code, 2 runs (72 atoms): 363 to 848 s each on 8 vCPUs (AMD EPYC).", "DD-RSH-CAM relaxation, with a search for lower states, in our DFT code, 5 runs (72 atoms): 320 to 4,093 s each on 8 vCPUs (AMD EPYC, Intel Xeon).", "DD-RSH-CAM band edges of the host in our DFT code (9 atoms): 24 s on 16 vCPUs (AMD EPYC).", "DD-RSH-CAM relaxation of the host's own cell in our DFT code (9 atoms): 123 s on 8 vCPUs (Intel Xeon).", "DD-RSH-CAM band edges of the host in our DFT code (9 atoms): 52 s on 8 vCPUs (Intel Xeon).", "HSE06 single point of a reference in our DFT code, 2 runs (2 atoms): 20 to 29 s each on 8 vCPUs (AMD EPYC).", "r²SCAN single point, with a search for lower states, in our DFT code, 5 runs (72 atoms): 39 to 173 s each on 8 vCPUs (AMD EPYC, Intel Xeon).", "r²SCAN single point of a reference in our DFT code, 2 runs (2 atoms): 4 to 8 s each on 8 vCPUs (AMD EPYC).", "G₀W₀ of the host in our DFT code (9 atoms): 6 s on 16 vCPUs (AMD EPYC).", "G₀W₀ of a doped supercell in our DFT code (72 atoms): 63 s on 16 vCPUs (Intel Xeon)."]}